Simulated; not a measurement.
{"formula": "SrCuGaGe2", "space_group": "I-4m2", "property": "orbital make-up of the electronic states", "method": {"name": "r²SCAN, with Löwdin's projections of the states", "program": "our DFT code", "known_error": "In our tests on 61 crystals, our DFT code and VASP agreed within 0.05 eV on a centre and 1 point on a share nine times in ten, but another choice of orbitals often changes a share by 10 to 60% of itself, and typically moves a centre by 0.1 eV, or by 0.3 for an early metal's d and 0.7 for a metal's p."}, "notes": ["Our DFT code projects the states on free atoms' orbitals, made orthogonal by Löwdin's method, and our own script averages over energy, so counts and shares are approximate.", "A shell's centre is the mean energy of the middle 80% of its filled states, over all its element's atoms, and its marks are the means around their 10% and 90% points. Its count includes its share of the bonds, so a formally empty shell has one too.", "Energies are from the Fermi level, and states are counted down to −12 eV, or −17 for Ga 4s, Ga 4p, Ge 4s and Ge 4p. A shell may have gaps between its marks, so its centre is a mean and needn't be a level. Weight in a distant band can pull a mark far out, and the centre too.", "Densities of states are of both spins, and are converged to about 5%, except beside narrow peaks and in dips. Those at the Fermi level are averaged over about 0.1 eV, so beside a steep edge they take in its tail.", "The rest of the states lies in shells that aren't named, such as most elements' outer s, or in no orbital, as between the atoms. Most metals' empty p shells aren't projected on, so their neighbours' counts and shares take in part of that weight.", "The empty d shell of Sr is projected on for the shares, and not for the counts.", "The d shell of Sr is wide enough to take in part of the neighbours' states, so its weight at the Fermi level can be too high."], "structure": {"cell": {"a": 4.367, "c": 10.376}, "sites": [["Sr", "2a", 0, 0, 0], ["Cu", "2c", 0, 0.5, 0.25], ["Ga", "2d", 0, 0.5, 0.75], ["Ge", "4e", 0, 0, 0.3784]], "relaxed_in": "r²SCAN", "starting_structure": "a calculated one from the Alexandria database"}, "values": {"filled_shells": {"Cu 3d": {"electrons_per_atom": 9.8, "centre_eV": -3.32, "lower_mark_eV": -4.0, "upper_mark_eV": -2.4}, "Ga 4s": {"electrons_per_atom": 1.2, "centre_eV": -7.18, "lower_mark_eV": -11.2, "upper_mark_eV": -1.6}, "Ga 4p": {"electrons_per_atom": 2.2, "centre_eV": -4.72, "lower_mark_eV": -10.1, "upper_mark_eV": -1.5}, "Ge 4s": {"electrons_per_atom": 1.4, "centre_eV": -9.25, "lower_mark_eV": -11.3, "upper_mark_eV": -3.8}, "Ge 4p": {"electrons_per_atom": 3.3, "centre_eV": -3.49, "lower_mark_eV": -7.4, "upper_mark_eV": -1.0}}, "states_at_the_fermi_level_per_eV_per_atom": 0.18, "mean_states_per_eV_per_atom_in_ranges_from_the_fermi_level": {"−1.5 to 0 eV": 0.29, "−0.3 to 0 eV": 0.23, "0 to 0.3 eV": 0.19, "0 to 1.5 eV": 0.34}, "shares_at_the_fermi_level_percent": {"Ge 4p": 43, "Sr 4d": 13, "Ga 4s": 10, "Ga 4p": 9, "Cu 3d": 8, "Ge 4s": 6, "the rest": 11}, "states_at_the_fermi_level_per_eV_per_atom_of_its_element": {"Sr 4d": 0.12, "Cu 3d": 0.07, "Ga 4s": 0.085, "Ga 4p": 0.082, "Ge 4s": 0.027, "Ge 4p": 0.19}}, "ground_state": {"method": "r²SCAN", "program": "our DFT code", "energy_above_hull_meV_per_atom": 48, "magnetic_order": "none"}, "notes_on_the_results": {"notes": ["Within 1.5 eV of the Fermi level the density of states, per eV and atom and averaged over about 0.1 eV, is highest (0.53) at +0.60 eV. Within 1.5 eV of the Fermi level it is lowest (0.16) at +0.05 eV."]}, "run_times": {"this_property": ["Our DFT code, r²SCAN single point with density of states, 2 runs (5 atoms, 9×9×9 k-mesh, 16×16×16 k-mesh for the density of states): 44 to 59 s each on 4 vCPUs (AMD EPYC).", "Of these, the runs added for the analysis of the shells (methods run: r²SCAN) used 2.9 vCPU-minutes.", "Of these, the runs added for the analysis of the Fermi level (methods run: r²SCAN) used 3.9 vCPU-minutes.", "A calculation may also rest on runs that weren't added for it."]}}